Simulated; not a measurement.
{"fragment": "CCO", "formula": "C2O", "face": "Cu(111)", "about": "Part of a network of reactions for the thermal atomic layer deposition of Cu on itself. The slab was cut from the crystal at rev-vdW-DF2's lattice (a = 3.608 Å), and is 6.2 Å thick, with its lowest 50% of atoms held. In rev-vdW-DF2's tests of this slab with Cl, CO and an adatom, a finer k-mesh than the energies' moved an energy of adsorption by up to 0.02 eV (1.4%), a wider cell (where the site was the same) by 0.03 eV (2.2%), and more held layers by 0.04 eV (3.0%), where the percentages are of those energies' mean size.", "method": "Plane-wave PAW DFT. rev-vdW-DF2 made the structures and vibrations, from starts that learned potentials proposed, and r²SCAN+rVV10, optB88-vdW and RPBE are single points on those structures. optB88-vdW is close kin to rev-vdW-DF2, so their agreement shows little, and RPBE has no dispersion, so it binds large fragments too weakly. A star marks what is adsorbed. Each fragment is alone in its cell on a clean face, where a film that grows is crowded and rough. Energies are electronic, with no zero-point energy unless they say so. The slab is Cu64, with its lowest 32 atoms held, in a cell of 0.90 nm² by 22.5 Å, with a dipole correction. Its k-mesh is 2×2 shifted for structures and 4×4 shifted for energies, which are extrapolated from a Gaussian smearing of 0.2 eV. Each energy had a search for lower electronic states. rev-vdW-DF2's also tested for a magnet, and the other methods have spin only where it found one. Free molecules and solids were relaxed in rev-vdW-DF2 too, in cells and meshes of their own, and each method has one cutoff for them and the slab. Atoms count as bonded within 1.22 times the sum of their covalent radii plus 0.1 Å, and hollows of different stacking aren't told apart. Wavenumbers are with the slab held still, so by the reduced mass the stretch of a bond to one of its atoms is too low, by up to about half where that atom is much the lighter.", "search": "The learned potential PET-MAD relaxed 112 starts, which were made by docking it at random sites. It then tried 64 changes to the lowest. Another learned potential relaxed 144 more starts. DFT relaxed 3 of the proposed structures.", "known_errors": ["Against 9 binding energies of H, O and small molecules on Ru, Rh and Ir, derived from measurements, the mean absolute error was 0.33 eV (29% of the mean size) in rev-vdW-DF2, 0.49 (43%) in r²SCAN+rVV10, 0.33 (29%) in optB88-vdW and 0.29 (25%) in RPBE. In rev-vdW-DF2, all of them were too strong. RPBE's error is mostly that of NH₃ and two alkanes, which it binds too weakly or not at all. In rev-vdW-DF2, 7 differences between them of over 0.2 eV (0.61 on average) were 25% off, and 100% had the right sign. So rev-vdW-DF2 missed our pass mark (0.2 eV and 25%, with differences under 50% off and 85% right in sign). Trends between faces are barely tested. No measured case had a halogen, a precursor or a large ligand, or was on Mo or a compound.", "No measured case had B, Si, P, a bare cluster or a C–C scission, and the error in an energy of formation grows with each atom.", "A random 75 early fragments were searched again, about three times as hard and from another seed. In rev-vdW-DF2 that found a state over 0.1 eV lower (3% of a mean formation energy) in 6 of them, by at most 0.8 eV. The larger ones among them had had about 50 to 65 starts on PET-MAD, where later ones have 112."], "formation_energy_eV": {"reaction": "2 CH4(g) + H2O(g) → CCO* + 5 H2(g)", "rev-vdW-DF2": 3.77, "r²SCAN+rVV10": 4.0, "optB88-vdW": 3.68, "RPBE": 4.35, "range": "0.67 eV, 17% of their mean size (0.32 eV without RPBE)", "signs": "agree"}, "in_rev-vdW-DF2": {"bonded": "C to 3 Cu", "bonds_to_the_slab_Å": {"C1–Cu(s)": [1.95, 1.96, 1.96]}, "own_bonds_Å": {"C1–C2": 1.32, "C2–O3": 1.17}, "bader_charge_e": -0.63, "bader_charges_e": {"C1": -0.36, "C2": 0.8, "O3": -1.07}, "work_function_eV": {"clean": 5.02, "with_it": 5.44}, "d_band_centre_of_the_bonded_atoms_when_clean_eV": -2.44, "largest_move_of_a_slab_atom_Å": 0.11, "wavenumbers_cm-1": "46 48 277 325 326 566 573 1252 2073", "poses_and_their_eV_above_it_on_the_structures_mesh": [["C to 3 Cu", 0.0], ["C to 3 Cu", 0.07]], "structure_Å": "C1 0.00 0.00 1.27; C2 0.01 0.00 2.59; O3 0.01 0.00 3.76; Cu(s) -0.01 -1.54 0.07; Cu(s) -1.34 0.77 0.08; Cu(s) 1.33 0.78 0.06"}, "run_times": ["a search for a fragment's poses with the learned potential PET-MAD (67 atoms): 396 s on 16 vCPUs (AMD EPYC).", "relaxations with a learned potential, and not DFT (67 atoms): 26 s on one shared H100.", "rev-vdW-DF2 relaxation of a slab, 4 runs (64 to 67 atoms): 33 to 171 s each on 16 vCPUs (AMD EPYC, Intel Xeon).", "rev-vdW-DF2 single point on a slab, with a search for lower electronic states, 3 runs (64 to 67 atoms): 61 to 535 s each on 16 vCPUs (AMD EPYC, Intel Xeon).", "r²SCAN+rVV10 single point on a slab, with a search for lower electronic states, 2 runs (64 to 67 atoms): 156 to 168 s each on 16 vCPUs (AMD EPYC).", "optB88-vdW single point on a slab, with a search for lower electronic states, 2 runs (64 to 67 atoms): 51 to 109 s each on 16 vCPUs (AMD EPYC, Intel Xeon).", "RPBE single point on a slab, with a search for lower electronic states, 2 runs (64 to 67 atoms): 42 to 47 s each on 16 vCPUs (AMD EPYC).", "rev-vdW-DF2 force constants of an adsorbate by finite differences in the DFT code (67 atoms): 407 s on 16 vCPUs (Intel Xeon)."]}